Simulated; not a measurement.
{"kind": "a ferroelectric domain wall's energy and its barrier to moving", "material": "InN", "phase": "wurtzite (P6₃mc), whose non-polar parent has flat hexagonal layers. That phase is assumed, and needn't be the stable one, nor switch in practice", "condition": "a bulk crystal strained across its polar axis, by +4% in both directions, with c relaxed, as in a film", "wall": "180° wall on (21-30), an IDB* with a kink every 2½ cells, whose step moves those kinks", "method": "Plane-wave PAW DFT at 0 K, with no applied field and no zero-point energy, in our DFT code, whose builds are named with the runs below. The main method is r²SCAN+rVV10, on whose forces the structures were relaxed. The periodic cell has 108 sites and two walls, and is 33 Å long. Its first two vectors are the single domain's, and its third was free, under that domain's own stress, so that the energies are enthalpies. The two domains were joined at a plane and relaxed, from 3 starts. The learned potential PET-MAD then relaxed 15 shaken or shifted copies of one wall, and DFT tried 2 of the other forms that it found. The step is a climbing elastic band of 7 images, on which one wall moves by 1.20 Å to its next like place, everywhere at once. PET-MAD relaxed 4 starting paths, and DFT 1 of them, with steps that the potential proposed. All that was done again in r²SCAN and PBEsol, each from its own relaxed crystal. The values in LDA and HSE06 are single points on the main method's structures, stretched to each one's own lattice, which tend to agree better than separate relaxations would. Our DFT code's energies are on a 3×2×1 k-mesh through Γ, where the relaxations had it shifted, at a cutoff of 540 eV (510 in HSE06). Its search for lower electronic states was on for each of those points. They began as closed shells, and all of the main method's were also tested with spin. A real wall moves far more easily, by small nuclei and with the help of heat.", "numerical_checks": "In a few early wurtzites and PbTiO₃, VASP's wall energies and barriers on the same structures lay within 3% of these. In 19 walls a search three times as wide changed no energy by over 0.1%, and lowered no barrier by over 3.4 mJ/m² (7%). In short cells of 17 wurtzites and PbTiO₃ the RPA's wall energies lay 3 to 14% over r²SCAN's, and its barriers within 9%. In AgI, CuI and CuBr its energies were 25 to 290% higher, and its barriers up to 41%. In nine fluorites its energies lay within 3%, but for the Pbca wall's, which were about 10 mJ/m² (35 to 71%) lower, and its barriers were up to 54% higher. In longer cells GaN's values moved by under 1%, and the energy and barrier of PbTiO₃'s 90° wall by 1.5 and 11%.", "series": ["The 180° wall on (21-30), an IDB* with a kink every 2½ cells, whose step moves those kinks, in bulk InN that is strained across its polar axis, changing the biaxial strain"], "lab_check": "No measured barrier or binding energy was found, nor any directly measured wall energy, so those are unchecked. The main method met five of six marks on walls' structure and gap, which were set beforehand. At GaN's (10-10) wall one domain's Ga layers lie 7.5 pm along c from the other's N layers, against a measured 8 ± 1 (7% less), and the wall expands by 4.7 pm, against 0 ± 4, which is the miss (1.7% of the planes' spacing; Labat et al., doi:10.1021/acsnano.5b03857). That plane is lower than (11-20), as is seen. The gap there is unchanged within 0.4%, where luminescence suggests a fall of 0.55% (arXiv:1607.04036). That met its mark only barely, so small changes of a gap shouldn't be trusted. In GaN with 31% Sc, the steps between facing columns are 2% larger for the metals, and 15% smaller for N, than those imaged in a film that its authors modelled at that share (arXiv:2312.08645).", "doubts": ["Some of these results are doubtful; see the notes after them."], "wall_energy_mJ_per_m2": {"r²SCAN+rVV10": 194.0, "r²SCAN": 181.4, "PBEsol": 177.5, "LDA": 194.8, "HSE06": 178.0}, "barrier_to_one_step_mJ_per_m2": {"r²SCAN+rVV10": 78.8, "r²SCAN": 81.4, "PBEsol": 80.1, "LDA": 84.2, "HSE06": 86.1}, "agreement": "The methods agree on the sign of the wall's energy, and span 9% of the largest value. The methods agree on the sign of the barrier, and span 8% of the largest value.", "frame": "The wall lies in the xy plane, with the domain A above it and B below, and a step moves it upwards, so that B grows. From the non-polar parent, A's cations are shifted against its anions towards +x, and B's towards −x, and at a 90° wall both towards +z as well. A row is a line of atoms along x.", "in_r²SCAN+rVV10": {"single_domain": {"lattice_Å": {"a": 3.679, "c": 5.501}, "tensile_stress_GPa": {"a": 9.0, "c": 0.0}}, "expansion_across_the_wall_pm": 6, "offset_of_A's_cation_lattice_from_B's_along_x_and_y_pm": [58, 0], "rows_across_the_wall": {"columns": "element, height above the wall (Å), shift along x (Å) from the middle of its three anions in the basal plane and the two along c", "rows": ["In -7.6 -0.568", "In -6.8 -0.568", "In -6.4 -0.568", "In -5.6 -0.568", "In -5.2 -0.570", "In -4.4 -0.569", "In -4.0 -0.571", "In -3.2 -0.564", "In -2.8 -0.566", "In -2.0 -0.560", "In -1.6 -0.427", "In -0.8 -0.422", "In -0.4 -0.423", "In 0.4 0.423", "In 0.8 0.422", "In 1.6 0.427", "In 2.0 0.560", "In 2.8 0.566", "In 3.2 0.564", "In 4.0 0.571", "In 4.4 0.569", "In 5.2 0.570", "In 5.6 0.567", "In 6.4 0.568", "In 6.8 0.568", "In 7.6 0.568", "In 8.0 0.568"]}, "bonds_and_charges": {"about": "An ion's neighbours are the counter-ions within 1.27 times the mean of its three shortest bonds.", "in_a_domain": {"In": {"ions_by_number_of_neighbours": {"4": 2}, "shortest_mean_longest_bond_Å": [2.182, 2.195, 2.199], "least_and_most_Bader_charge": [1.54, 1.54]}, "N": {"least_and_most_Bader_charge": [-1.54, -1.54]}}, "within_2.9_Å_of_the_wall": {"In": {"ions_by_number_of_neighbours": {"4": 10}, "shortest_mean_longest_bond_Å": [2.173, 2.196, 2.227], "least_and_most_Bader_charge": [1.54, 1.55]}, "N": {"least_and_most_Bader_charge": [-1.55, -1.54]}}, "the_same_at_the_top_of_the_step": {"In": {"ions_by_number_of_neighbours": {"4": 10}, "shortest_mean_longest_bond_Å": [2.161, 2.205, 2.627], "least_and_most_Bader_charge": [1.52, 1.55]}, "N": {"least_and_most_Bader_charge": [-1.56, -1.54]}}}, "step": {"wall's_area_in_the_cell_Å2": 53.5, "images'_energies_meV": [0, 93, 230, 263, 231, 263, 230, 93, 0], "share_of_the_step's_dipole_by_formal_charges": [0.0, 0.12, 0.25, 0.34, 0.5, 0.66, 0.75, 0.88, 1.0], "furthest_move": "N, by 0.53 Å", "order": "The cell's 2 moving rows go one after another."}}, "in_r²SCAN": {"lattice_Å": {"a": 3.689, "c": 5.527}, "tensile_stress_GPa": {"a": 9.0, "c": 0.0}}, "in_PBEsol": {"lattice_Å": {"a": 3.679, "c": 5.519}, "tensile_stress_GPa": {"a": 8.7, "c": 0.0}}, "band_edges": {"about": "On the k-mesh, with the potentials lined up in the middles of the domains.", "r²SCAN+rVV10": {"gap_of_a_single_domain_eV": 0.102, "gap_of_the_cell_with_walls_eV": 0.032, "shifts_of_its_valence_and_conduction_edges_eV": [0.04, -0.03]}, "HSE06": {"gap_of_a_single_domain_eV": 0.497, "gap_of_the_cell_with_walls_eV": 0.506, "shifts_of_its_valence_and_conduction_edges_eV": [0.0, 0.01]}}, "structure_in_r²SCAN+rVV10": {"about": "The atoms within 5.5 Å of the plane where the domains were joined, in Å.", "cell": [[5.501, 0.0, 0.0], [0.0, 9.734, 0.0], [0.0, 3.48, 32.643]], "atoms": ["In 2.457 2.085 -5.252", "N 0.275 2.086 -5.248", "In -0.293 6.258 -4.447", "N 3.027 6.254 -4.446", "In 2.457 8.339 -4.048", "N 0.276 8.342 -4.043", "In -0.291 2.779 -3.237", "N 3.029 2.784 -3.245", "In 2.459 4.866 -2.836", "N 0.278 4.865 -2.843", "In -0.288 9.043 -2.031", "N 3.031 9.036 -2.040", "In 2.486 1.382 -1.658", "N 0.259 1.386 -1.647", "In -0.262 5.585 -0.847", "N 3.012 5.569 -0.842", "In 2.488 7.640 -0.444", "N 0.261 7.653 -0.435", "In 0.259 2.094 0.446", "N 2.486 2.080 0.437", "In 3.010 4.149 0.849", "N -0.264 4.164 0.844", "In 0.262 8.352 1.660", "N 2.489 8.348 1.649", "In 3.037 0.691 2.033", "N -0.283 0.698 2.043", "In 0.289 4.868 2.838", "N 2.470 4.869 2.845", "In 3.038 6.955 3.240", "N -0.281 6.950 3.247", "In 0.291 1.395 4.051", "N 2.472 1.392 4.046", "In 3.040 3.476 4.449", "N -0.279 3.479 4.449", "In 0.291 7.649 5.254", "N 2.472 7.648 5.251"]}, "notes_on_the_results": {"doubts": ["In r²SCAN+rVV10 the filled and empty levels of one structure lie only 0.03 eV apart, so its charges may not be where they are named.", "In LDA the filled and empty levels of one structure lie only 0.04 eV apart, so its charges may not be where they are named.", "In r²SCAN the filled and empty levels of one structure lie only 0.04 eV apart, so its charges may not be where they are named.", "In PBEsol the filled and empty levels of one structure lie only 0.05 eV apart, so its charges may not be where they are named."]}, "run_times": ["r²SCAN+rVV10 relaxation of the unit cell in our DFT code, with starts or steps proposed by the learned potential PET-MAD, and its Berry phases, 2 runs (4 atoms): 31 to 46 s each on 8 vCPUs (AMD EPYC).", "r²SCAN+rVV10 relaxations and elastic bands of a clean wall in our DFT code, with starts or steps proposed by the learned potential PET-MAD (108 atoms): 794 s on 16 vCPUs (AMD EPYC).", "r²SCAN+rVV10 single points in our DFT code, with a search for lower electronic states (108 atoms): 554 s on 16 vCPUs (AMD EPYC).", "LDA relaxation of the unit cell in our DFT code, with starts or steps proposed by the learned potential PET-MAD (4 atoms): 38 s on 8 vCPUs (AMD EPYC).", "LDA relaxation of the unit cell in our DFT code, with starts or steps proposed by the learned potential PET-MAD, and its Berry phases (4 atoms): 77 s on 8 vCPUs (AMD EPYC).", "LDA single points in our DFT code, with a search for lower electronic states (108 atoms): 70 s on 16 vCPUs (AMD EPYC).", "HSE06 relaxation of the unit cell in our DFT code, with starts or steps proposed by the learned potential PET-MAD, 2 runs (4 atoms): 29 to 51 s each on 8 vCPUs (AMD EPYC).", "HSE06 single points in our DFT code, with a search for lower electronic states (108 atoms): 42 s on one H200.", "r²SCAN relaxation of the unit cell in our DFT code, with starts or steps proposed by the learned potential PET-MAD, and its Berry phases, 2 runs (4 atoms): 30 to 49 s each on 8 vCPUs (AMD EPYC).", "r²SCAN relaxations and elastic bands of a clean wall in our DFT code, with starts or steps proposed by the learned potential PET-MAD (108 atoms): 869 s on 16 vCPUs (Intel Xeon).", "r²SCAN single points in our DFT code, with a search for lower electronic states (108 atoms): 130 s on 16 vCPUs (Intel Xeon).", "PBEsol relaxation of the unit cell in our DFT code, with starts or steps proposed by the learned potential PET-MAD (4 atoms): 35 s on 8 vCPUs (AMD EPYC).", "PBEsol relaxation of the unit cell in our DFT code, with starts or steps proposed by the learned potential PET-MAD, and its Berry phases (4 atoms): 41 s on 8 vCPUs (AMD EPYC).", "PBEsol relaxations and elastic bands of a clean wall in our DFT code, with starts or steps proposed by the learned potential PET-MAD (108 atoms): 652 s on 16 vCPUs (AMD EPYC).", "PBEsol single points in our DFT code, with a search for lower electronic states (108 atoms): 54 s on 16 vCPUs (AMD EPYC)."]}